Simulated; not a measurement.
{"what": "The passage of one Pt atom through graphene with no defect, at 4% biaxial tension.", "series": ["Metals through graphene with no defect, at 4% biaxial tension (the metal changes)", "Pt through graphene with no defect, under biaxial tension (the strain changes)"], "method": "Plane-wave PAW DFT in our DFT code, with a smooth cutoff about 570 eV, Gaussian smearing of 0.05 eV, a dipole correction and a search for lower electronic states at each minimum and top. Structures, and every value that names no other method, are from r²SCAN+rVV10 on a shifted 2×2 k-mesh, at its own lattice constant. The values of HSE06+rVV10, rev-vdW-DF2, RPBE are single points at those structures, and not their own minima or saddles. HSE06's rVV10 has our DFT code's own fitted damping. RPBE has no dispersion. Each value under energies includes the change that r²SCAN+rVV10 gave on a shifted 4×4 k-mesh. The periodic cell is neutral, with one guest, and the sheet free-standing, with no substrate, metal film or field. Energies are static, with no zero-point or thermal terms, and with collinear spin and no spin–orbit coupling.", "search": "The learned potential PET-MAD-S 1.6 proposed the structures: it dropped the atom on up to ten spots of each face (or of one, where they're alike) and put it at 16 random places in the sheet, all within 2.3 Å of the cell's middle, and relaxed 8 ways through, of which 2 had their minima relaxed in DFT. The minima and tops given here were then relaxed in r²SCAN+rVV10, with every atom free and the cell fixed, the tops by a climbing elastic band. The atom was also dropped on any of the usual sites that those lacked in r²SCAN+rVV10 itself. The path is the lowest over all those hops, which may be joined through copies by symmetry. Hops that looked far lower than the highest weren't climbed. No path was tried on which the atom stays behind in place of one of the sheet's, so a lower route may exist.", "lab_check": "The barriers are unchecked, as we found no measured one for a metal's passage through a known opening. Against related measurements, mostly on supported sheets or bulk crystals, r²SCAN+rVV10 missed two of our marks. Taking a top under the free atom's energy plus 0.3 eV as passable, it gave 4 of 5 reported outcomes (3 of them inferred with DFT's help), but not the only one that was blocked, Au at bilayer silica. For K on graphene it gave a binding 46% (0.46 eV) stronger, and a height just over 7% lower, than those on graphite, against marks of 25% and 7%. It met our marks on 6 bond lengths in graphene's holes (1.2% off on average; 4 are EXAFS fits of N-doped carbon powders) and on adatoms' sites and magnetism (5 of 6 right, but not Co's site).", "known_errors": "The search can miss a lower path or minimum. A second one, with other random starts and twice the effort, moved 5 of 58 random cases' barriers by over 0.1 eV: one down by 0.4 eV (53%), and four up by 8 to 14%. Another learned potential led DFT to a barrier over 0.1 eV lower in 2 of 27 (by 4 to 5%), and to such a deeper minimum in 1 of 28 (by 7% of its binding). Cells about twice as large moved 10 barriers by 0.05 eV on average (1.5% of their mean, but 45% of the smallest), and their binding energies by up to 7%, though the cases that depend most on the k-mesh weren't among them. In 4 cases VASP, on the same structures, differed by up to 0.02 eV in the barrier (at most 8%) and up to 0.13 eV in the binding energy (29% of that one).", "definitions": "A minimum counts if the guest has pulled none of the sheet's atoms from its place, or else only where no other was found. A landing is the lowest such one that an atom dropped from that side relaxed into, which can lie within the sheet, or at which the proposed paths stopped at over 0.5 Å from the middle on that side, if the way from there has the same top. A barrier is the path's top over that landing, so it leaves out the energy to get away again afterwards. The binding energy is the free atom's and the empty sheet's, less that of the deepest minimum that counts, which needn't lie on the path. A height is over the sheet's middle plane, as that lies about the atom. The solid metal is fcc Pt.", "empty_sheet": {"cell": "C72", "unstrained_lattice_constant_A": 2.455, "faces_are_alike": true, "widest_straight_channel_radius_to_the_nuclei_A": 1.47, "buckling_A": 0.0, "cell_moment_muB": {"r²SCAN+rVV10": 0.0, "HSE06+rVV10": 0.0, "rev-vdW-DF2": 0.0, "RPBE": 0.0}, "work_function_of_the_upper_face_eV": 4.6}, "free_atom_moment_muB": {"r²SCAN+rVV10": 2.0, "HSE06+rVV10": 2.0, "rev-vdW-DF2": 2.0, "RPBE": 2.0}, "energies": {"barrier_from_above_eV": {"r²SCAN+rVV10": 6.52, "HSE06+rVV10": 6.57, "rev-vdW-DF2": 6.81, "RPBE": 7.35}, "binding_energy_eV": {"r²SCAN+rVV10": 2.07, "HSE06+rVV10": 1.93, "rev-vdW-DF2": 2.13, "RPBE": 1.34}, "top_over_the_free_atom_eV": {"r²SCAN+rVV10": 4.45, "HSE06+rVV10": 4.64, "rev-vdW-DF2": 4.67, "RPBE": 6.01}, "deepest_minimum_over_the_solid_metal_eV": {"r²SCAN+rVV10": 4.04}, "top_over_the_solid_metal_eV": {"r²SCAN+rVV10": 10.56}}, "agreement": {"barrier_from_above": "The 4 functionals span 0.83 eV (13% of r²SCAN+rVV10's value), and agree on the sign.", "binding_energy": "The 4 functionals span 0.79 eV (38% of r²SCAN+rVV10's value), and agree on the sign.", "top_over_the_free_atom": "The 4 functionals span 1.56 eV (35% of r²SCAN+rVV10's value), and agree on the sign."}, "rates": {"about": "log₁₀ of the passages a second of an atom at the upper landing, by Arrhenius's law with an assumed, and not calculated, attempt frequency of 10¹³ per second. It leaves out getting away on the far side, and the atom's leaving by easier ways.", "at_100_C": {"r²SCAN+rVV10": -75.1, "HSE06+rVV10": -75.7, "rev-vdW-DF2": -79.0, "RPBE": -86.3, "spread_in_decades": 11.2}, "at_400_C": {"r²SCAN+rVV10": -35.8, "HSE06+rVV10": -36.2, "rev-vdW-DF2": -38.0, "RPBE": -42.0, "spread_in_decades": 6.2}}, "landing_from_above": {"height_A": 2.0, "nearest_neighbours_A": {"C": [2.06, 2.06]}, "guest_hirshfeld_moment_muB": 0.0, "guest_bader_charge_e": 0.06, "largest_move_of_a_sheet_atom_A": 0.16, "cell_moment_muB": {"r²SCAN+rVV10": 0.0, "HSE06+rVV10": 0.0, "rev-vdW-DF2": 0.0, "RPBE": 0.0}, "work_function_of_the_upper_face_eV": 4.4}, "top_of_the_path": {"height_A": -0.26, "nearest_neighbours_A": {"C": [1.96, 1.96, 1.97, 1.97, 2.06, 2.06]}, "guest_hirshfeld_moment_muB": 0.0, "guest_bader_charge_e": 0.49, "sheet_bonds_opened": ["C–C from 1.47 to 2.74 Å", "C–C from 1.47 to 2.37 Å", "C–C from 1.47 to 2.73 Å"], "largest_move_of_a_sheet_atom_A": 1.13, "cell_moment_muB": {"r²SCAN+rVV10": 0.0, "HSE06+rVV10": 0.0, "rev-vdW-DF2": 0.0, "RPBE": 0.0}, "work_function_of_the_upper_face_eV": 4.55, "energy_of_bending_the_sheet_alone_eV": 12.49}, "path": {"about": "From above to below, in r²SCAN+rVV10, without the finer mesh. Energies count from the landing from above, and the images' include the smearing's entropy.", "steps": [{"minimum_eV": 0.0, "height_A": 2.0, "nearest_neighbours_A": {"C": [2.06, 2.06]}}, {"hop": "climbed", "top_eV": 6.25, "images_height_A": [2.0, 1.98, 1.98, 1.75, 1.27, 0.89], "images_eV": [0.01, 0.11, 0.4, 2.83, 6.25, 5.94], "images_cell_moment_muB": [0, 0, 0, 0, 0, 0]}, {"minimum_eV": 5.94, "height_A": 0.89, "nearest_neighbours_A": {"C": [1.91, 1.91, 1.98, 1.98]}}, {"hop": "climbed", "top_eV": 6.54, "images_height_A": [0.89, 0.51, 0.52, 0.4, 0.09, -0.26, -0.89], "images_eV": [5.94, 6.5, 6.48, 6.46, 6.48, 6.54, 5.94], "images_cell_moment_muB": [0, 0, 0, 0, 0, 0, 0]}, {"minimum_eV": 5.94, "height_A": -0.89, "nearest_neighbours_A": {"C": [1.91, 1.91, 1.98, 1.98]}}, {"hop": "climbed", "top_eV": 6.25, "images_height_A": [-0.89, -1.27, -1.73, -1.96, -2.0], "images_eV": [5.94, 6.25, 3.23, 0.54, 0.0], "images_cell_moment_muB": [0, 0, 0, 0, 0]}, {"minimum_eV": 0.0, "height_A": -2.0, "nearest_neighbours_A": {"C": [2.06, 2.06]}}], "higher_paths_tops_eV": [7.87]}, "structures": {"about": "Cartesian positions in Å, from r²SCAN+rVV10, of the guest and of 24 of the sheet's atoms about its way.", "cell": [[15.318, 0.0, 0.0], [-7.659, 13.265, 0.0], [0.0, 0.0, 14.0]], "empty": ["C 0.00 1.47 0.00", "C 1.28 0.74 0.00", "C -1.28 3.68 0.00", "C 0.00 2.95 0.00", "C 2.55 -2.95 0.00", "C 1.28 -0.74 0.00", "C 2.55 -1.47 0.00", "C 2.55 1.47 0.00", "C 3.83 0.74 0.00", "C 1.28 3.68 0.00", "C 2.55 2.95 0.00", "C 3.83 -0.74 0.00", "C -3.83 0.74 0.00", "C -2.55 -2.95 0.00", "C -1.28 -3.68 0.00", "C -3.83 -0.74 0.00", "C -2.55 -1.47 0.00", "C -2.55 1.47 0.00", "C -1.28 0.74 0.00", "C -2.55 2.95 0.00", "C 0.00 -2.95 0.00", "C 1.28 -3.68 0.00", "C -1.28 -0.74 0.00", "C 0.00 -1.47 0.00"], "landing_from_above": ["Pt -0.64 1.10 2.07", "C 0.02 1.49 0.16", "C 1.31 0.72 0.05", "C -1.27 3.70 0.01", "C 0.00 2.98 0.05", "C 2.56 -2.95 -0.02", "C 1.29 -0.74 0.01", "C 2.56 -1.48 -0.01", "C 2.57 1.47 0.02", "C 3.84 0.73 0.00", "C 1.28 3.70 0.02", "C 2.56 2.95 0.01", "C 3.84 -0.74 -0.01", "C -3.84 0.74 0.01", "C -2.56 -2.96 -0.01", "C -1.28 -3.69 -0.01", "C -3.83 -0.74 0.01", "C -2.56 -1.49 0.01", "C -2.59 1.49 0.05", "C -1.30 0.72 0.16", "C -2.56 2.95 0.01", "C 0.00 -2.95 -0.01", "C 1.28 -3.69 -0.02", "C -1.28 -0.77 0.04", "C 0.00 -1.49 0.00"], "top_of_the_path": ["Pt -0.06 0.11 -0.39", "C -0.36 1.95 -0.96", "C 1.74 0.64 0.21", "C -1.36 3.85 -0.22", "C -0.07 3.19 -0.43", "C 2.61 -3.01 0.13", "C 1.75 -0.66 0.25", "C 2.76 -1.56 0.18", "C 2.76 1.53 0.08", "C 4.00 0.74 0.10", "C 1.28 3.74 -0.16", "C 2.59 2.99 -0.07", "C 4.00 -0.75 0.13", "C -3.88 0.76 -0.17", "C -2.64 -3.09 0.09", "C -1.34 -3.84 0.13", "C -3.88 -0.75 -0.07", "C -2.71 -1.63 0.07", "C -2.72 1.66 -0.43", "C -1.51 1.29 -0.96", "C -2.65 3.10 -0.22", "C -0.03 -3.17 0.18", "C 1.30 -3.77 0.13", "C -1.42 -1.19 0.20", "C -0.30 -1.84 0.23"]}, "run_times": ["relaxation with r²SCAN+rVV10 in our DFT code (2 atoms): 4 s on 8 vCPUs (AMD EPYC).", "starting structures, relaxed by the learned potential PET-MAD-S 1.6 (72 atoms): 54 s on 4 vCPUs (AMD EPYC).", "r²SCAN+rVV10 relaxations in our DFT code, with searches for lower electronic states, 8 runs (72 to 73 atoms): 68 to 797 s each on 16 vCPUs (AMD EPYC, Intel Xeon).", "a search for resting places and paths, by the learned potential PET-MAD-S 1.6 (73 atoms): 1,137 s on 8 vCPUs (AMD EPYC).", "r²SCAN+rVV10 climbing elastic band in our DFT code, with a search for lower electronic states at its top, 5 runs (73 atoms): 541 to 3,677 s each on 16 vCPUs (AMD EPYC, Intel Xeon).", "single points in our DFT code, with searches for lower electronic states, by r²SCAN+rVV10, rev-vdW-DF2, RPBE, 4 runs (1 to 73 atoms): 229 to 792 s each on 16 vCPUs (AMD EPYC).", "HSE06+rVV10 single point in our DFT code, started from r²SCAN+rVV10's, with searches for lower electronic states, 2 runs (73 atoms): 54 to 60 s each on one H100.", "single points in our DFT code, with searches for lower electronic states, by r²SCAN+rVV10 (72 atoms): 385 s on 16 vCPUs (Intel Xeon).", "HSE06+rVV10 single point in our DFT code, started from r²SCAN+rVV10's, with searches for lower electronic states, 2 runs (1 to 72 atoms): 36 to 45 s each on one H200.", "r²SCAN+rVV10 relaxation of the solid metal in our DFT code (1 atoms): 10 s on 8 vCPUs (AMD EPYC)."]}